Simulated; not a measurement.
{"property": "core-level binding energies and their shifts (XPS)", "surface": "α-cristobalite SiO₂(101) with 4.9 single silanols per nm²", "species": "What this step leaves on the surface.", "step": "First ligand exchange, on α-cristobalite SiO₂(101) with 4.9 single silanols per nm²: Si₂H₆ binds at O–H and loses SiH₃ as SiH₄", "equation": "O–H* + Si₂H₆ → O–SiH₃* + SiH₄", "notation": "A star marks what is bound to the surface. SiH₃ is silyl.", "molecules": ["Si₂H₆, disilane", "SiH₄, silane"], "structure_from": "r²SCAN+rVV10 in our DFT code relaxed it, after a search with a learned potential. In that functional the step's energy is -1.01 eV, where a negative one is downhill. That doesn't show that the step occurs, and the product may have lower forms.", "series": ["Core levels after a step on several surfaces: Si₂H₆ binds at X–H and loses SiH₃ as SiH₄, changing the surface", "Core levels after a step on α-cristobalite SiO₂(101) with 4.9 single silanols per nm²: SiH₃L binds at O–H and loses L as HL, changing the ligand L", "Core levels after a step on α-cristobalite SiO₂(101) with 4.9 single silanols per nm²: a precursor of Si binds at O–H and loses SiH₃ as SiH₄, changing the rest of the precursor", "Core levels after a step on α-cristobalite SiO₂(101) with 4.9 single silanols per nm²: Si₂H₆ binds at O–H and loses L as HL, changing which ligand L reacts"], "slab": "The slab was cut from the bulk crystal, with two sheets of tetrahedra. Its lowest layers are held at the bulk's places, and their cut bonds are capped with H. Its top was annealed with the learned potential PET-MAD-S 1.6, and r²SCAN+rVV10 then chose among several forms. Here its cell has 64 O, 33 Si and 18 H in all, on 1.63 nm², which makes 0.61 of the added species per nm².", "definition": "A binding energy is the energy that takes one electron out of that atom's core shell, with the other electrons relaxed and the nuclei held, as in the main line of an X-ray photoelectron spectrum (XPS). It counts from the clean face's vacuum level, with the substrate's own lines held where they are on the clean face, as spectra are aligned in practice. A measured spectrum counts from the sample's Fermi level, and so lies several eV lower, so it's the distances between the lines here, the substrate's included, that compare with one. A shift is this line less the other, so that a positive one is a higher binding energy. Its initial-state part is the change in the depth of the shell's Kohn–Sham level without a hole, and its final-state part is the rest, which is negative where the hole is better screened. Satellites, multiplets and vibrations are left out.", "method": "Plane-wave PAW DFT in VASP 6.6.1, in r²SCAN, HSE06 and PBEsol, all on that one structure, with a cutoff of 450 eV, real-space projectors, Gaussian smearing of 0.05 eV, the Γ point, and the Coulomb kernel cut off across the vacuum. The PAW files are O, Si_GW and H. Each energy is the difference of two self-consistent total energies, with and without the hole (ΔSCF). The hole is spherical and has no spin, and the rest of the core is frozen. The runs have no spin. The electron leaves the slab. Our own classical correction turns the thin slab, with a hole in every cell, into a thick solid with one hole. It treats the hole as a charge in a layered dielectric (after Komsa and Pasquarello, Phys. Rev. Lett. 110, 095505, 2013), whose permittivity is the slab's own answer to a field in r²SCAN. With a hole the bands' fillings are held, with few or no empty bands, so VASP's warnings of too few bands and of their order are expected. The energy is minimised until a step gains under 3 meV, or for at most 16 steps (twice, if those still gain over 30), in PBEsol from the ground state's orbitals, and then in each other functional from the last one's. That aims at the state which grows out of the ground state, though where the hole pulls an empty level down, electrons can drift into it. Charges are Bader's, from critic2, and count the hole's own. They're only a rough guide to a shift, since a hole makes its atom's basin swell, and the border between two atoms of one element moves easily. So a species' gain of Bader electrons overstates what the hole draws from the slab, most of all where its atom is bonded to the surface. A bond here is a distance within about 0.4 Å of the sum of two covalent radii. For H that is 0.3 Å, so a line's fragment may be named without an H that bridges to the surface.", "scale": "The calculation gives only differences, so each functional is made to match one measured line of each element, which no shift depends on: Si 2p3/2 at 107.1 eV in SiH4 gas (our estimate from the 107.3 eV that Ozaki et al., 2016 give for Si 2p, which we take for the doublet's centre); O 1s at 539.9 eV in H2O gas (as given by Ozaki et al., 2016).", "known_errors": "Our lab check was on OH, water and small molecules on oxides, half of them on TiO₂. r²SCAN missed 14 measured shifts between two lines of one element in one sample by 0.30 eV on average, or 11% of their mean size (HSE06 by 0.31 eV and PBEsol by 0.29 eV), and by 1.1 at most, and had the right sign in 14 of the 14 of 0.2 eV or more. It missed 4 distances between lines of unlike elements by 0.34 eV on average, or 0.16% (HSE06 by 0.26 eV and PBEsol by 0.53 eV), and by 0.5 at most. That met our own marks. It had no case like this one, with such a species on this sort of substrate, so these values' errors may be larger. On the molecules by which we chose the PAW files, r²SCAN's shifts differed on average from those of all-electron PySCF, whose whole core relaxes, by 0.18 eV for Si (7%; 6 molecules; 0.11 eV in the final-state part alone) and 0.03 eV for O (2%; 8 molecules; 0.05 eV in the final-state part alone). In tests on a few insulators and semiconductors, a line moved by 0.03 eV on average and 0.16 at most with the holes twice as far apart, at the same coverage (21 holes, in PBEsol); by 0.03 eV on average and 0.10 at most with a thicker slab (9 holes, in PBEsol); by 0.01 eV on average and 0.08 at most with a finer k-mesh (15 holes, in PBEsol); by 0.03 eV on average and 0.13 at most with a cutoff of 600 eV and exact projectors (9 holes, in r²SCAN). Between our thin slabs of one compound, the distance of the substrate's own lines from each other varies by up to about 0.4 eV (0.7 in SrTiO₃). No shift of a surface species from a free molecule was checked against measurements, and such a one also has the error of the face's vacuum level. The lines are for this coverage, and include the field of the species in the other cells. In three PBEsol tests outside metals, a quarter of the coverage moved a line by 0.14 to 0.37 eV, or 14 to 27% of the species' change to the vacuum level. A line also depends on its structure: bonds 0.02 Å shorter moved one molecule's Hf 4f by 0.22 eV.", "substrate": {"about": "Its own lines are of a hole on one atom near the clean slab's middle, which is only 4 Å under its outermost atoms, moved by their initial-state shifts to the mean of that element's atoms there.", "binding_energy_eV": {"Si 2p3/2": {"r²SCAN": 108.64, "HSE06": 108.69, "PBEsol": 108.4}, "O 1s": {"r²SCAN": 537.97, "HSE06": 537.95, "PBEsol": 537.94}}, "electronic_permittivity_in_the_slab's_middle_in_r²SCAN": 2.2, "change_of_the_vacuum_level_from_the_clean_face's_in_r²SCAN_eV": -0.19}, "lines": [{"line": "Si 2p3/2", "atom": "Si1", "which_is": "Si in SiH3, bonded to 3 H, and to O of the surface", "atoms_like_it_with_itself": 1, "bond_lengths_ang": {"H": [1.48, 1.48, 1.48], "surface O": [1.63]}, "height_over_the_clean_face's_outermost_heavy_atom_ang": 1.4, "binding_energy_eV": {"r²SCAN": 107.4, "HSE06": 107.42, "PBEsol": 107.3}, "shifts": [{"from": "the substrate's own line", "eV": {"r²SCAN": -1.25, "HSE06": -1.27, "PBEsol": -1.1}, "initial-state_part_in_r²SCAN_eV": -1.32, "final-state_part_in_r²SCAN_eV": 0.07}, {"from": "free Si2H6's Si bonded to 3 H and Si", "eV": {"r²SCAN": 0.81, "HSE06": 0.82, "PBEsol": 0.68}, "initial-state_part_in_r²SCAN_eV": 0.98, "final-state_part_in_r²SCAN_eV": -0.17}], "in_r²SCAN": {"bader_charge_without_and_with_the_hole_e": [2.79, 2.23], "species'_gain_of_bader_electrons_with_the_hole": 0.23, "correction_for_the_hole's_images_already_included_eV": 2.21}}, {"line": "O 1s", "atom": "O2", "which_is": "surface O bonded to Si, and to Si of the species", "atoms_like_it_with_itself": 1, "bond_lengths_ang": {"Si": [1.6], "species Si": [1.63]}, "height_over_the_clean_face's_outermost_heavy_atom_ang": 0.1, "binding_energy_eV": {"r²SCAN": 537.97, "HSE06": 537.91, "PBEsol": 537.97}, "shifts": [{"from": "the substrate's own line", "eV": {"r²SCAN": 0.0, "HSE06": -0.04, "PBEsol": 0.03}, "initial-state_part_in_r²SCAN_eV": -0.15, "final-state_part_in_r²SCAN_eV": 0.15}], "in_r²SCAN": {"bader_charge_without_and_with_the_hole_e": [-1.64, -0.91], "correction_for_the_hole's_images_already_included_eV": 2.09}}], "agreement_of_the_functionals": {"shifts_whose_sign_they_agree_on": 2, "shifts_whose_sign_they_disagree_on": 0, "other_shifts_within_0.1_eV_of_zero_in_one_or_more": 1, "their_mean_span": "0.13 eV, or 19% of the shifts' mean size"}, "clean_face's_top_atoms'_binding_energies_in_r²SCAN_eV": ["O bonded to H and Si, 0.3 Å deep: 538.52", "Si bonded to 4 O, 1.4 Å deep: 108.74", "O bonded to 2 Si, 1.3 Å deep: 538.13", "Si bonded to 4 O, 1.8 Å deep: 108.64", "O bonded to 2 Si, 1.9 Å deep: 538.04", "Si bonded to 4 O, 2.3 Å deep: 108.73", "O bonded to 2 Si, 2.9 Å deep: 537.98", "Si bonded to 4 O, 2.9 Å deep: 108.63"], "structure": {"about": "In Å, with z along the outward normal. The atoms with lines are numbered, and the rest of the species and the slab's nearest atoms follow.", "cell_ang": [[12.857, 0.0, 0.0], [-2.052, 12.692, 0.0], [0.0, 0.0, 21.0]], "atoms": ["Si1 0.00 0.00 0.00", "O2 0.56 0.70 -1.36", "H -0.51 1.06 0.90", "H -1.11 -0.93 -0.30", "H 1.09 -0.74 0.66", "Si 0.69 1.39 -2.79", "H -2.92 -0.10 -1.00", "O 1.93 2.42 -2.74", "O 0.90 0.27 -3.95", "O -0.67 2.20 -3.14", "O -3.06 0.46 -1.76", "H 1.68 -2.73 -1.37", "O 0.77 -2.82 -1.68", "O -2.35 -1.65 -3.24", "O 3.07 -0.94 -3.18"]}, "run_times": ["the ground state of a slab in VASP, in PBEsol and then r²SCAN and then HSE06, with its answer to a field (115 atoms): 1,813 s on 16 vCPUs (AMD EPYC).", "a core hole of a slab in VASP, in PBEsol and then r²SCAN and then HSE06, 2 runs (115 atoms): 511 to 923 s each on 16 vCPUs (AMD EPYC)."]}